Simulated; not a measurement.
{"series": "C as an interstitial at the grain boundaries of RhAl (CsCl type)", "what_changes": "the boundary", "about": "These values are gathered from the members' own records, and the series may have further members that aren't given here. A pair of members is compared in the methods that have both. The methods disagree on it if two put it in opposite orders, each by more than any stated margin, and it's otherwise too close to tell if one is within that margin. Signs are counted likewise. A percentage is null where the mean size is within the margin. Agreement between methods doesn't show that they're right.", "quantities": [{"quantity": "segregation energy, in eV: the guest's lowest form at the boundary less its lowest in the bulk, so negative where it's bound", "methods_and_checks": ["r²SCAN relaxations, from a learned potential's search, with the other methods as single points on those structures, scaled to their own lattices. They're at 0 K, with one guest in a small periodic cell. A guest is kept to its named sort of site, in the bulk too, though it may prefer another. In our tests on 6 cases in conducting compounds, twice the area moved the lowest segregation energy by 0.03 eV on average (3% of the mean size, and at most 0.05 eV), and the change in the work of separation by 0.02 eV on average (2% of the mean size, and at most 0.03 eV). Harder searches on other potentials found a form over 0.05 eV lower, in the bulk or at the boundary, in 1 of 20 random cases, and on the faces in 1 of 20. The wider cells were of NiAl, RuAl and TiN, the searches were in those, ZrN and TaN, and neither had a silicide or an antisite. An added guest in a conducting compound has many forms. Too few measurements could be compared to pass or fail our segregation energies in conducting compounds. Against the only one, a loosely measured free energy in NiAl, r²SCAN bound the guest too strongly, by 438% of the measured size."], "members": [{"member": "Σ3 (112)[1-10] symmetric tilt boundary", "r²SCAN": -2.05, "PBEsol": -1.91, "RPBE": -1.82}, {"member": "Σ5 (310)[001] symmetric tilt boundary", "r²SCAN": -2.97, "PBEsol": -2.86, "RPBE": -2.52}, {"member": "Σ3 (111)[1-10] symmetric tilt boundary", "r²SCAN": -2.16, "PBEsol": -2.14, "RPBE": -1.9}], "agreement": {"margin": 0.05, "all methods": {"on_each_member's_sign": {"agree": 3, "disagree": 0}, "on_each_pair's_order": {"agree": 3, "disagree": 0}}, "PBEsol against r²SCAN": {"on_each_member's_sign": {"agree": 3, "disagree": 0}, "on_each_pair's_order": {"agree": 3, "disagree": 0}, "mean_difference": 0.09, "mean_absolute_difference_as_percent_of_the_mean_size": 3.8, "mean_absolute_difference_in_changes_between_members_as_percent_of_their_mean_size": 13.0}, "RPBE against r²SCAN": {"on_each_member's_sign": {"agree": 3, "disagree": 0}, "on_each_pair's_order": {"agree": 3, "disagree": 0}, "mean_difference": 0.313, "mean_absolute_difference_as_percent_of_the_mean_size": 13.1, "mean_absolute_difference_in_changes_between_members_as_percent_of_their_mean_size": 23.9}}}, {"quantity": "change in the ideal work of separation, in eV for each guest, when the boundary is parted into two free faces, with the guest in its lowest form on or just under either face", "methods_and_checks": ["r²SCAN relaxations, from a learned potential's search, with the other methods as single points on those structures, scaled to their own lattices. They're at 0 K, with one guest in a small periodic cell. A guest is kept to its named sort of site, in the bulk too, though it may prefer another. In our tests on 6 cases in conducting compounds, twice the area moved the lowest segregation energy by 0.03 eV on average (3% of the mean size, and at most 0.05 eV), and the change in the work of separation by 0.02 eV on average (2% of the mean size, and at most 0.03 eV). Harder searches on other potentials found a form over 0.05 eV lower, in the bulk or at the boundary, in 1 of 20 random cases, and on the faces in 1 of 20. The wider cells were of NiAl, RuAl and TiN, the searches were in those, ZrN and TaN, and neither had a silicide or an antisite. An added guest in a conducting compound has many forms. Too few measurements could be compared to pass or fail our changes to cohesion in conducting compounds. r²SCAN had the right sign for 0 of 2 guests that mechanical tests find to strengthen NiAl's boundaries, or for 2 of 2 with the guest left where the cut finds it. No other compound was checked."], "members": [{"member": "Σ3 (112)[1-10] symmetric tilt boundary", "r²SCAN": -1.07, "PBEsol": -1.16, "RPBE": -0.92}, {"member": "Σ5 (310)[001] symmetric tilt boundary", "r²SCAN": -0.4, "PBEsol": -0.52, "RPBE": -0.41}, {"member": "Σ3 (111)[1-10] symmetric tilt boundary", "note": "So its faces are metastable, and the value of a guest that disturbs them is unsure by up to about 0.3 eV. ", "r²SCAN": -1.2, "PBEsol": -1.14, "RPBE": -1.1}], "agreement": {"margin": 0.05, "all methods": {"on_each_member's_sign": {"agree": 3, "disagree": 0}, "on_each_pair's_order": {"agree": 2, "disagree": 0, "too_close_to_tell": 1}}, "PBEsol against r²SCAN": {"on_each_member's_sign": {"agree": 3, "disagree": 0}, "on_each_pair's_order": {"agree": 2, "disagree": 0, "too_close_to_tell": 1}, "mean_difference": -0.05, "mean_absolute_difference_as_percent_of_the_mean_size": 10.1, "mean_absolute_difference_in_changes_between_members_as_percent_of_their_mean_size": 22.5}, "RPBE against r²SCAN": {"on_each_member's_sign": {"agree": 3, "disagree": 0}, "on_each_pair's_order": {"agree": 3, "disagree": 0}, "mean_difference": 0.08, "mean_absolute_difference_as_percent_of_the_mean_size": 9.7, "mean_absolute_difference_in_changes_between_members_as_percent_of_their_mean_size": 20.0}}}]}